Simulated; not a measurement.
{"formula": "NaNiO2", "space_group": "C2/m", "property": "refractive index and optical absorption", "method": {"name": "r²SCAN+U by independent particles, moved to HSE06's gap, without excitons, local fields, phonons or spin–orbit coupling", "program": "dft", "known_error": "We have no test on magnets, and in our tests on 54 other crystals with direct gaps over 1.2 eV, it missed the refractive index measured below the gap by 3% on average."}, "notes": ["The onsets share the error of HSE06's gap. In our tests on 44 magnetic insulators of 3d metals, HSE06 missed the measured gap, mostly an edge of absorption, by 0.7 eV on average, and was usually too wide.", "The remaining notes are on the crystal's structure and ground state.", "In our tests on oxides, the gap in r²SCAN with a U missed measured ones by 0.5 eV on average, and was about as often too wide as too narrow.", "r²SCAN+U can choose the wrong magnetic order, or give one to a crystal that really has none."], "caution": "Some of these results are doubtful; see the notes after them.", "structure": {"cell": {"a": 5.338, "b": 2.831, "c": 5.572, "beta": 110.92}, "sites": [["Na", "2a", 0, 0, 0], ["Ni", "2d", 0, 0.5, 0.5], ["O", "4i", 0.2136, 0, 0.6975]], "relaxed_in": "r²SCAN+U (U = 2.4 eV on Ni)", "starting_structure": "a measured one from the Crystallography Open Database"}, "values": {"refractive_index_at_long_wavelengths": 2.23, "electronic_permittivity": 4.97, "refractive_index_at_589_nm": 2.42, "refractive_index_at_589_nm_by_polarisation": {"at 14° from c": 2.07, "at 35° from a": 2.43, "along b": 2.7}, "birefringence_at_long_wavelengths": 0.527, "birefringence_at_589_nm": 0.623, "abbe_number": null, "onset_of_direct_absorption_at_1_per_μm_eV": 2.54, "onset_above_band_gap_eV": 0.29, "onset_of_direct_absorption_at_10_per_μm_eV": 2.74, "direct_absorption_at_589_nm_per_μm": 0, "efficiency_of_an_ideal_solar_cell_0.5_μm_thick_by_direct_absorption_percent": 10.0}, "ground_state": {"method": "r²SCAN+U", "program": "dft", "energy_above_hull_meV_per_atom": 0, "magnetic_order": "antiferromagnetic"}, "notes_on_the_results": {"notes": ["Every transition is moved up by 1.52 eV, which makes the least direct gap 2.54 eV, as in HSE06. The band gap in HSE06 is 2.25 eV, and without phonons nothing is absorbed between the two.", "The transition across r²SCAN+U's least direct gap is weak: its Kane energy 2|p|²/m is 0.09 eV, as a mean over polarisations. No transition at that point up to 3.0 eV higher has a mean Kane energy of 1 eV.", "Some polarisation reaches 1 per μm at 2.54 eV, and at 2.67 eV all of them do, a spread of 0.13 eV. The first polarisation lies at 29° from a and the last at 44° from c, 84° apart.", "Up to 10 eV, the mean ε₂, smoothed, has peaks of 2.0 at 2.8 eV, 7.9 at 4.2 eV, 6.4 at 5.4 eV and 2.1 at 8.5 eV.", "The mean index rises by 0.3430 from 656 to 486 nm, for an Abbe number of 4.1, which doesn't count, since the crystal absorbs at or near those wavelengths.", "Sunlight (AM1.5G) offers 9.8 mA/cm² above the band gap of 2.25 eV, of which a film 500 nm thick on a mirror, with no reflection at its front, absorbs 5.6 by direct transitions. With only the radiative loss of a perfect absorber with that gap, a film's efficiency would be 10.0%. That is as uncertain as the absorption near the edge.", "The shift exceeds the gap that it corrects, so the strength of the absorption near the edge is uncertain. Where that absorption is strong, the index is uncertain too, even at long wavelengths. In a magnet one shift for all transitions is crude, and those within an ion's own shell, which colour many such crystals, are missing."]}, "run_times": {"this_property": ["HSE06 single point with band energies (8 atoms, 96 k-points, bands at 4 k-points, spin-polarised): 29 s on 16 vCPUs (Intel Xeon).", "r²SCAN+U single point with independent-particle optics, 2 runs (8 atoms, 490 k-points, spin-polarised): 16 s (1 k-point for the optics, 21 empty bands) and 1.8 min (30 empty bands) on 16 vCPUs (AMD EPYC).", "Together these used 41 vCPU-minutes."]}}